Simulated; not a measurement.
{"formula": "Zr3NiRu2Ga3", "space_group": "P-62m", "property": "optical response and colour of a metal", "method": {"name": "r²SCAN", "program": "dft", "known_error": "In our tests on 21 metals, its reflectance near 633 nm missed the measured one by 4 percentage points in the median, but by 19 to 28 in copper, TiN and AuAl₂, and in an earlier test by 38 in VN."}, "notes": ["The spectrum is that of independent particles, without local fields or spin–orbit coupling. The free electrons' damping isn't calculated, but taken as 0.1 eV. The transitions between bands are smeared by 0.1 eV, and their lifetimes, which would smooth peaks and dips, are left out.", "A reflectance is a flat surface's at normal incidence, and the colour is that of its mirror reflection in daylight. They and ε are means over polarisations. The film is free-standing and has that mean ε, and the sunlight is AM1.5G. The sphere is far smaller than the wavelength, and a value for a range is a mean over photon energy. The dip is the lowest clear local minimum from 390 to 750 nm, and its place is only rough.", "The lowest plasmon is taken as the first energy at which ε₁ rises through zero with an ε₂ under 2, or under 5 if that zero is sharp. The strongest peak of energy loss can lie far higher. Over 8 eV ε₁ often grazes zero, so the plasmon can be many eV wide, and another zero could have counted. Its energy hasn't been tested against measurement."], "structure": {"cell": {"a": 7.136, "c": 3.352}, "sites": [["Zr", "3f", 0.3992, 0, 0], ["Ni", "1a", 0, 0, 0], ["Ru", "2d", "1/3", "2/3", 0.5], ["Ga", "3g", 0.7448, 0, 0.5]], "relaxed_in": "r²SCAN", "starting_structure": "a calculated one from the Open Quantum Materials Database"}, "values": {"unscreened_plasma_energy_of_free_electrons_eV": 3.33, "least_unscreened_plasma_energy_over_polarisations_eV": 2.23, "polarisation_of_plasmon_and_onset": "along c", "lowest_plasmon_eV": 16.72, "interband_onset_eV": null, "reflectance_percent": {"450 nm": 53, "550 nm": 50, "633 nm": 54, "650 nm": 55}, "permittivity_at_633_nm": {"ε1": 2.8, "ε2": 23}, "dip_in_reflectance": {"wavelength_nm": 560, "reflectance_percent": 50}, "interband_ε2": {"0.5 eV": 63, "0.75 eV": 43, "1 eV": 29, "1.25 eV": 27, "1.5 eV": 34, "2 eV": 22, "3 eV": 19, "5 eV": 12}, "colour_CIELAB": {"L*": 77, "a*": 0, "b*": -2, "C*": 2}, "sunlight_absorbed_by_an_opaque_piece_percent": 43, "daylight_through_a_10_nm_film_percent": 20, "width_of_hyperbolic_range_eV": 0.0, "absorption_of_a_small_sphere_in_water_um2_per_um3": {"400 to 700 nm": 11, "700 to 1350 nm": 4.1}, "mean_interband_ε2_from_800_to_2500_nm": 37}, "ground_state": {"method": "r²SCAN", "program": "dft", "energy_above_hull_meV_per_atom": 35, "magnetic_order": "none"}, "notes_on_the_results": {"notes": ["The free electrons' plasma energy is 3.33 eV (2.2 across c and 4.8 along c). The plasmon is given for light polarised along c, where the crystal conducts best. That polarisation's ε₁ first rises through zero at 1.23 eV, but with an ε₂ of 27 that is too damped to count as a plasmon. The lowest zero that is sharp, or has little loss, is the plasmon at 16.72 eV.", "Up to 8 eV, the mean ε₂ of the transitions between bands has local peaks of 35 at 1.5 eV and 26 at 2.5 eV. For light polarised along c, the ε₂ of the transitions between bands is already over 1 at 0.3 eV, the lowest energy that is looked at, so no onset is given. A clear window, in which it stays under 1 just above the plasmon, is looked for only where the plasmon lies under 5 eV.", "The absorption of a small sphere of it in water has no strong, clear peak between 0.5 and 5 eV, but rises to 44 μm² per μm³ by 5 eV. The sphere's plasmon needs ε₁ near −3.5 and a small ε₂.", "From 0.3 eV, the lowest energy that is looked at, to 1.22 eV, ε₁ is negative for one polarisation and positive for another, and that is the widest of several such stretches. But to count as hyperbolic it has to be larger in size than ε₂ in both, and no such range is 0.05 eV wide. Within that stretch it comes nearest at 0.35 eV, where ε is 32 + 87i across c and −162 + 129i along c."]}, "run_times": {"this_property": ["r²SCAN single point with independent-particle optics (9 atoms, 468 k-points, 139 bands, k·p interpolation between the k-points): 2.3 min on 4 vCPUs (AMD EPYC)."]}}